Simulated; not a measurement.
{"formula": "NiIr2Sn4", "space_group": "R-3m", "property": "Bader charges", "method": {"name": "r²SCAN, with Bader's analysis of the density", "program": "our DFT code", "known_error": "In our tests on over 100 crystals, our DFT code's and VASP's mean charges of an element differed by 0.01 e in the median, and by about 0.3 e at most, in perchlorates, where our DFT code's match a calculation with all the electrons."}, "notes": ["Sites are numbered by element in the order of the structure's list, and are given only where an element's atoms differ by 0.05 e or more.", "A Bader charge is not an oxidation state: in a salt it's usually smaller, and in an alloy it also counts how the atoms share the space.", "Our own script averages the atoms' charges, and gives any maximum of the density on a bond between two like atoms of a non-metal or metalloid to those atoms.", "Electrons between the atoms, as in an electride, count as an atom's unless the density has a maximum there.", "The values leave out spin–orbit coupling."], "structure": {"cell": {"a": 4.171, "c": 27.465}, "sites": [["Ni", "3a", 0, 0, 0], ["Ir", "6c", 0, 0, 0.0946], ["Sn", "6c", 0, 0, 0.1997], ["Sn", "6c", 0, 0, 0.3771]], "relaxed_in": "r²SCAN", "starting_structure": "a calculated one from the Alexandria database"}, "values": {"mean_charges_e": {"Ni": -0.24, "Ir": -1.22, "Sn": 0.67}, "charges_of_unlike_sites_e": {"Sn1": 0.76, "Sn2": 0.59}, "mean_basin_volumes_Å3": {"Ni": 14.0, "Ir": 23.1, "Sn": 19.4}}, "ground_state": {"method": "r²SCAN", "program": "our DFT code", "energy_above_hull_meV_per_atom": 49, "magnetic_order": "none"}, "run_times": {"this_property": ["Our DFT code, r²SCAN single point with Bader charges (7 atoms, 722 k-points): 22 s on 4 vCPUs (AMD EPYC)."]}}